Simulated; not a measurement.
{"material": "amorphous Si₀.₈Sr₀.₂O₁.₈ on SiGe", "family": "amorphous insulators on silicon, germanium and other cubic channels", "design": {"channel": "SiGe", "host": "Si", "guest": "Sr", "share": 0.2, "nitrogen": 0}, "what": "band alignment of amorphous Si₀.₈Sr₀.₂O₁.₈ and SiGe(001), as the mean of 10 stacks", "method": "A stack is periodic, with two abrupt interfaces on SiGe(001), and has no native oxide, interlayer, hydrogen or fixed charge. The insulator has just enough extra anions to take the electrons of the faces' cut bonds. The channel is an unstrained, ordered cell of eight atoms, and not a random alloy. The insulator was melted and quenched between the faces by the learned potential PET-MAD, with every mass set to 25 u, under restraints that keep the channel whole, its back bonds free of anions, the anions apart and the film unpolarised. Then r²SCAN relaxed it for up to about eight steps at one k-point, with the channel's inner planes held, and lined up the two sides by the potentials at their atoms. The insulator's edges are medians over 6 cells of the glass alone, which PET-MAD quenched and r²SCAN relaxed. They are from PBE0 with 1/ε∞ of exact exchange, in one snapshot of PET-MAD's zero-point and 300 K vibrations. The channel's edges are HSE06's at r²SCAN's lattice, with the valence edge raised as spin–orbit coupling raises r²SCAN's. The code is our DFT code, but for the channel's lattice and spin–orbit shift and the glass's ε∞, which are VASP's. The optical permittivity is from r²SCAN in VASP.", "check_against_measurements": {"summary": "This method failed its check, against internal photoemission from one group on 12 channels and photoemission from seven groups on silicon. Between channels, a change in the insulator's conduction edge over the channel's valence edge was 0.68 eV off (root mean square), where 0.5 was allowed and predicting no change gives 0.70. A change of insulator was 0.69 eV off for electrons, against 0.64, and 0.87 for holes, against 0.92. Without silica, both were about twice as far off as predicting no change. Against internal photoemission, the conduction edges of insulators other than silica lay 0.5 eV too low on silicon, on average, and 0.5 eV too high on germanium. Barriers for holes were 0.7 eV too high on average, and Al₂O₃'s and HfO₂'s on silicon 0.9 to 2.3 eV too high. Nine of the alloy channels weren't compared, SiGe among them. The channel's gap, which the barrier for electrons subtracts, is unchecked, as are the density, the permittivity and the bonds.", "properties": {}}, "caveats": ["The potential feels no long-range field, and it sets where the ions near the interface end up, and so the interface's dipole. Melting eight pairs again in r²SCAN moved their mean barriers by up to 0.7 eV, and the standard errors leave that out.", "A stack has a gap if r²SCAN gives it over 0.3 eV at its one k-point. The others are averaged in, and the mean is unsound if they are the majority.", "By our own rule, a cell is partly crystallised if its cations' strongest Bragg peak is over half a perfect crystal's. Glassy ones have 0.15 to 0.4 of it, and some lie between.", "The hybrid's gaps of these glasses can miss those of real films by about 2 eV either way. Silica's is 9.9 eV against a measured 8.9 (Afanas'ev and Stesmans, 2000)."], "percent_of_stacks_with_a_gap": 60.0, "channel_gap_ev": 0.881, "values": {"electron_barrier_ev": 3.106, "hole_barrier_ev": 4.207, "insulator_gap_ev": 8.194, "density_g_cm3": 2.6, "optical_permittivity": 2.25}, "standard_errors_of_sampling": {"electron_barrier_ev": 0.154, "hole_barrier_ev": 0.215, "insulator_gap_ev": 0.12, "density_g_cm3": 0.049, "optical_permittivity": 0.033}, "standard_deviation_between_stacks_ev": 0.46, "with_the_glass_edges_from": {"r2scan": {"electron_barrier_ev": 2.019, "hole_barrier_ev": 1.828}, "hse06": {"electron_barrier_ev": 2.257, "hole_barrier_ev": 2.649}, "dielectric_dependent_pbe0_at_rest": {"electron_barrier_ev": 3.198, "hole_barrier_ev": 4.338}}, "partly_crystallised_but_counted_with_the_rest": {"stacks": "0 of 10", "cells_of_the_glass": "0 of 6"}, "definitions": "The barrier for holes is the channel's valence edge less the insulator's, and that for electrons is the insulator's conduction edge less the channel's. By our own rule, the glass's valence edge passes over one filled level for every 20 anions, which in oxides usually puts it 0.2 to 0.7 eV under the highest, and with nitrogen can put it further. Its conduction edge passes over up to as many empty levels that are spread over fewer than ten atoms.", "run_times": ["r²SCAN and HSE06 on the channel's crystal in our DFT code (8 atoms): 40 s on 16 vCPUs (AMD EPYC).", "melt, quench and vibrations of the glass with PET-MAD, 6 runs (112 atoms): 2,653 to 2,902 s each on 4 vCPUs (AMD EPYC).", "r²SCAN relaxation of the glass in our DFT code, 6 runs (112 atoms): 242 to 534 s each on 16 vCPUs (AMD EPYC, Intel Xeon).", "levels of the glass in our DFT code, once with HSE06 and twice with dielectric-dependent PBE0, 6 runs (112 atoms): 227 to 497 s each on 16 vCPUs (AMD EPYC, Intel Xeon).", "melt and quench of the insulator on the channel with PET-MAD, 10 runs (230 atoms): 450 to 1,558 s each on 16 vCPUs (AMD EPYC, Intel Xeon).", "r²SCAN relaxation of the stack in our DFT code, 10 runs (230 atoms): 196 to 459 s each on 16 vCPUs (AMD EPYC, Intel Xeon)."]}